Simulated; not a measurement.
{"step": "Ru(CH3C(CH)CHC(CH2)CH3)* → Ru* + CH3C(CH)CHC(CH2)CH3*", "face": "Ru(0001)", "about": "Part of a network of reactions for the thermal atomic layer deposition of Ru on itself. The slab was cut from the crystal at rev-vdW-DF2's lattice (a = 2.711, c = 4.276 Å), and is 6.4 Å thick, with its lowest 50% of atoms held. In rev-vdW-DF2's tests of this slab with Cl, CO and an adatom, a finer k-mesh than the energies' moved an energy of adsorption by up to 0.01 eV (0.5%), a wider cell (where the site was the same) by 0.01 eV (0.6%), and more held layers by 0.07 eV (3.3%), where the percentages are of those energies' mean size.", "method": "Plane-wave PAW DFT in our DFT code. rev-vdW-DF2 made the structures and vibrations, from starts that learned potentials proposed, and r²SCAN+rVV10, optB88-vdW and RPBE are single points on those structures. optB88-vdW is close kin to rev-vdW-DF2, so their agreement shows little, and RPBE has no dispersion, so it binds large fragments too weakly. A star marks what is adsorbed. Each fragment is alone in its cell on a clean face, where a film that grows is crowded and rough. Energies are electronic, with no zero-point energy unless they say so. The slab is Ru64, with its lowest 32 atoms held, in a cell of 1.02 nm² by 25 Å, with a dipole correction. Its k-mesh is 2×2 shifted for structures and 3×3 shifted for energies, which are extrapolated from a Gaussian smearing of 0.2 eV. Each energy had a search for lower electronic states. rev-vdW-DF2's also tested for a magnet, and the other methods have spin only where it found one. Wavenumbers are with the slab held still, so by the reduced mass the stretch of a bond to one of its atoms is too low, by up to about half where that atom is much the lighter. Reactants and products are each at their lowest found, and apart, from runs that aren't among those timed here. Atoms count as bonded within 1.22 times the sum of their covalent radii plus 0.1 Å, and hollows of different stacking aren't told apart.", "search": "The learned potential PET-MAD began 32 scans, and refined the lowest, which it also tried at 24 other places. Another learned potential climbed from 32 copies of the lowest tops. DFT tried 3 of the lowest paths, and a lower one may exist. Moves between sites and conformers are taken to be faster than the step. One calculator jumped between all these structures, which is the likely cause of any warning on its trajectory's energy.", "known_errors": ["Against 15 barriers of small molecules on Ru, Rh, Ir and NiAl, derived from measurements (three are those of functionals that match molecular beams, one of them RPBE), the mean absolute error was 0.41 eV (46% of the mean size) in rev-vdW-DF2, 0.50 (55%) in r²SCAN+rVV10, 0.35 (39%) in optB88-vdW and 0.16 (18%) in RPBE. On average rev-vdW-DF2 put the 7 from the gas 0.56 eV (77%) too low, the 5 splittings on the surface 0.29 eV (31%) too low and the 3 recombinations 0.28 eV (22%) too high. In rev-vdW-DF2, 29 differences between them of over 0.2 eV (0.87 on average) were 58% off, and 86% had the right sign. So rev-vdW-DF2 missed our pass mark (0.2 eV and 25%, with differences under 50% off and 85% right in sign). RPBE met it. Trends between faces are barely tested. No measured case had a halogen, a precursor or a large ligand, or was on Mo or a silicide.", "In all 26 whole reactions that were checked against tabulated enthalpies (of metal halides, carbonyls and RuO₄), all four methods put the way from the gaseous precursor to the film too far uphill, by a mean 1.6 to 1.9 eV a molecule (47% to 57% of the mean size). Their spread doesn't show this error, and how it's shared among the steps is unknown.", "A random 162 steps were searched again on PET-MAD alone, about three times as hard and from another seed. In rev-vdW-DF2 its top was over 0.1 eV lower (about 14% of a typical barrier) in 24, and that much higher in 11. Only 10 of the lower ones were converged saddles that lead to the products, and those were at most 0.5 eV lower.", "As a test of the program alone, VASP made r²SCAN+rVV10 single points on the same structures for 1099 steps of smaller fragments without spin. Its barriers differed from our DFT code's by a mean 0.004 eV (0.6% of their mean size), and by at most 0.03."], "outcome": "The top is a saddle that was converged on DFT's forces, with a negative curvature along its mode. DFT relaxations from its two sides gave the structures before and after it. Those could stop at 0.05 eV/Å, so either may be a shelf and no true minimum.", "top_above_the_reactants_eV": {"rev-vdW-DF2": 0.49, "r²SCAN+rVV10": 0.53, "optB88-vdW": 0.52, "RPBE": 0.71, "range": "0.22 eV, 39% of their mean size (0.04 eV without RPBE)"}, "reaction_energy_eV": {"rev-vdW-DF2": -0.43, "r²SCAN+rVV10": -0.49, "optB88-vdW": -0.3, "RPBE": -0.19, "range": "0.30 eV, 85% of their mean size (0.19 eV without RPBE)", "signs": "agree"}, "rates": {"about": "By transition-state theory, at kT/h over the highest in free energy of the top and the two sides, with no tunnelling, diffusion or count of equivalent paths. Where two fragments meet, a constant is per site, and is to be multiplied by both coverages. The adsorbate's atoms vibrate harmonically on a rigid slab, with imaginary modes and those under 50 cm⁻¹ raised to that, which understates the entropy of what is loosely bound.", "°C": [200, 300, 400], "forward": {"rev-vdW-DF2_zero_point_change_to_the_top_eV": -0.01, "rev-vdW-DF2_prefactor_over_the_top_at_300_°C_per_s": "1.9e+12", "log10_rate_constant_per_s": {"rev-vdW-DF2": [7.2, 8.1, 8.7], "r²SCAN+rVV10": [6.8, 7.7, 8.4], "optB88-vdW": [6.9, 7.8, 8.5], "RPBE": [4.9, 6.1, 7.1], "range": [2.3, 2.0, 1.6], "range_without_RPBE": [0.4, 0.4, 0.3]}}, "backward": {"rev-vdW-DF2_zero_point_change_to_the_top_eV": 0.01, "rev-vdW-DF2_prefactor_over_the_top_at_300_°C_per_s": "7.0e+12", "log10_rate_constant_per_s": {"rev-vdW-DF2": [3.0, 4.7, 5.9], "r²SCAN+rVV10": [1.9, 3.8, 5.2], "optB88-vdW": [3.9, 5.5, 6.6], "RPBE": [3.1, 4.8, 6.0], "range": [2.0, 1.7, 1.4], "range_without_RPBE": [2.0, 1.7, 1.4]}}}, "in_rev-vdW-DF2": {"apart": {"Ru(CH3C(CH)CHC(CH2)CH3)*": "Ru to 3 Ru; C to 3 Ru; C to 1 Ru (×2)", "Ru*": "Ru to 3 Ru", "CH3C(CH)CHC(CH2)CH3*": "C to 3 Ru; H to 1 Ru (×2); C to 1 Ru (×3); C to 2 Ru"}, "along_the_path": {"before": {"eV_against_the_top_on_the_structures_mesh": -0.42, "parting_Ru1–C12_Å": 2.12, "bonded": "Ru to 4 Ru; C to 3 Ru; H to 1 Ru; C to 1 Ru (×2)"}, "top": {"eV_against_the_top_on_the_structures_mesh": 0.0, "parting_Ru1–C12_Å": 3.18, "bonded": "Ru to 4 Ru; C to 3 Ru; H to 1 Ru; C to 1 Ru (×4)"}, "after": {"eV_against_the_top_on_the_structures_mesh": -0.13, "parting_Ru1–C12_Å": 3.69, "bonded": "Ru to 3 Ru; C to 3 Ru; H to 1 Ru; C to 1 Ru (×4)"}}, "at_the_top": {"bonds_to_the_slab_Å": {"Ru1–Ru(s)": [2.31, 2.34, 2.7, 3.06], "C2–Ru(s)": [2.04, 2.18, 2.25], "H3–Ru(s)": [2.0], "C4–Ru(s)": [2.23], "C9–Ru(s)": [2.3], "C11–Ru(s)": [2.24], "C12–Ru(s)": [2.2]}, "own_bonds_Å": {"C2–H3": 1.16, "C2–C4": 1.44, "C4–C5": 1.51, "C4–C9": 1.48, "C9–C11": 1.43, "C11–C12": 1.47, "C11–C15": 1.51}, "bader_charge_e": -0.79, "bader_charges_e": {"Ru1": -0.06, "C2": -0.42, "C4": -0.06, "C5": 0.03, "C9": -0.11, "C11": -0.07, "C12": -0.18, "C15": 0.02}, "work_function_eV": {"clean": 5.3, "with_it": 4.09}, "d_band_centre_of_the_bonded_atoms_when_clean_eV": -1.46, "largest_move_of_a_slab_atom_Å": 0.19, "wavenumbers_cm-1": "40i 81 99 120 132 165 183 206 210 249 282 294 347 354 371 405 443 508 557 598 619 737 789 854 879 929 964 975 994 998 1030 1095 1168 1229 1287 1318 1345 1349 1381 1391 1407 1418 1423 1428 2386 2845 2900 2906 2910 2967 2969 2971 2977 3003", "structure_Å": "Ru1 0.00 0.00 1.79; C2 -3.92 3.36 1.46; H3 -4.84 2.81 1.92; C4 -3.61 4.57 2.17; C5 -4.55 5.09 3.24; H6 -4.25 4.73 4.23; H7 -5.59 4.78 3.05; H8 -4.54 6.20 3.26; C9 -2.26 5.14 2.18; H10 -2.26 6.18 2.55; C11 -0.96 4.53 2.25; C12 -0.71 3.08 2.18; H13 -1.58 2.46 2.45; H14 0.18 2.79 2.77; C15 0.14 5.34 2.89; H16 1.14 5.07 2.50; H17 0.16 5.13 3.98; H18 0.00 6.43 2.75; Ru(s) -0.03 -2.10 0.09; Ru(s) -1.54 0.20 0.04; Ru(s) 1.51 0.21 0.05; Ru(s) -0.05 2.58 0.14; Ru(s) -5.47 2.58 0.03; Ru(s) -4.09 4.98 0.03; Ru(s) -2.73 2.55 0.02; Ru(s) -1.34 4.95 0.08"}}, "run_times": ["a search for a fragment's poses with the learned potential PET-MAD (82 atoms): 331 s on 16 vCPUs (AMD EPYC).", "a search for a step's saddles with the learned potential PET-MAD (82 atoms): 1,325 s on 16 vCPUs (AMD EPYC).", "rev-vdW-DF2 search for a saddle and its ends in our DFT code, with the learned potential PET-MAD choosing the steps, 2 runs (82 atoms): 288 to 569 s each on 16 vCPUs (AMD EPYC).", "rev-vdW-DF2 relaxation of a slab in our DFT code (64 atoms): 29 s on 16 vCPUs (AMD EPYC).", "rev-vdW-DF2 single point on a slab in our DFT code, with a search for lower electronic states, 3 runs (64 to 82 atoms): 18 to 319 s each on 16 vCPUs (AMD EPYC).", "r²SCAN+rVV10 single point on a slab in our DFT code, with a search for lower electronic states, 2 runs (64 to 82 atoms): 115 to 138 s each on 16 vCPUs (AMD EPYC).", "optB88-vdW single point on a slab in our DFT code, with a search for lower electronic states, 2 runs (64 to 82 atoms): 35 to 50 s each on 16 vCPUs (AMD EPYC).", "RPBE single point on a slab in our DFT code, with a search for lower electronic states, 2 runs (64 to 82 atoms): 31 to 39 s each on 16 vCPUs (AMD EPYC).", "searches for saddles and their ends with a learned potential, and not DFT (82 atoms): 23 s on one shared H100.", "rev-vdW-DF2 force constants of an adsorbate by finite differences in our DFT code, 3 runs (82 atoms): 444 to 585 s each on 16 vCPUs (AMD EPYC)."]}